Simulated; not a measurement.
{"fragment": "AlH3(N(CH3)3)", "formula": "AlC3H12N", "covered_by": "(CH3)3CN*, 5 in the cell, or 2.9 a nm²", "face": "Mo(110)", "about": "Part of a network of reactions for the thermal atomic layer deposition of Mo on itself. The slab was cut from the crystal at rev-vdW-DF2's lattice (a = 3.149 Å), and is 6.7 Å thick, with its lowest 50% of atoms held. In rev-vdW-DF2's tests of this slab with Cl, CO and an adatom, a finer k-mesh than the energies' moved an energy of adsorption by up to 0.03 eV (1.5%), a wider cell (where the site was the same) by 0.02 eV (0.8%), and more held layers by 0.02 eV (0.9%), where the percentages are of those energies' mean size. ", "method": "Plane-wave PAW DFT in our DFT code. rev-vdW-DF2 made the structures and vibrations, from starts that learned potentials proposed, and r²SCAN+rVV10, optB88-vdW and RPBE are single points on those structures. optB88-vdW is close kin to rev-vdW-DF2, so their agreement shows little. RPBE has no dispersion, so it binds large fragments too weakly, to the slab and to each other. A star marks what is adsorbed. Energies are electronic, with no zero-point energy unless they say so. PET-MAD ran with D3 dispersion. The slab is Mo100, with its lowest 50 atoms held, in a cell of 1.75 nm² by 25 Å, with a dipole correction. Its k-mesh is 2×2 shifted for structures and 3×3 for energies, which are extrapolated from a Gaussian smearing of 0.2 eV. Each energy had a search for lower electronic states. rev-vdW-DF2's also tested for a magnet, and the other methods have spin only where it found one. In a bond or a structure the slab's atoms are marked (s) and the layer's (l), and z is from the slab's highest atom under the layer alone. Atoms count as bonded within 1.22 times the sum of their covalent radii plus 0.1 Å, and hollows of different stacking aren't told apart. Wavenumbers are with the slab held still, so by the reduced mass the stretch of a bond to one of its atoms is too low, by up to about half where that atom is much the lighter. The layer is held still too, so the stretch of a heavy atom's bond to one of its light atoms can be several times too low. The layer's copies are spectators, and whatever the equation names is added to them. Every structure has that same count, which stay whole on the slab but are arranged anew, and its energy is taken against the layer alone, as its own search arranged it, which needn't be the lowest way. What is added can squeeze the spectators into the rest of a small cell, which can cost more than on a wide face at this coverage. Only a metal atom that is added, bare or in a complex, may bond to spectators, and not if one of its ligands is their like. Any other bond to one counts as another species, and so as another step. Whether such a layer would form, or last at a process's temperature, isn't tested here.", "the_layer_alone_in_rev-vdW-DF2": {"copies_by_their_bonds": {"N to 3 Mo": 5}}, "known_errors": ["Against 9 binding energies of H, O and small molecules on Ru, Rh and Ir, derived from measurements, the mean absolute error was 0.33 eV (29% of the mean size) in rev-vdW-DF2, 0.49 (43%) in r²SCAN+rVV10, 0.33 (29%) in optB88-vdW and 0.29 (25%) in RPBE. In rev-vdW-DF2, all of them were too strong. RPBE's error is mostly that of NH₃ and two alkanes, which it binds too weakly or not at all. In rev-vdW-DF2, 7 differences between them of over 0.2 eV (0.61 on average) were 25% off, and 100% had the right sign. So rev-vdW-DF2 missed our pass mark (0.2 eV and 25%, with differences under 50% off and 85% right in sign). Trends between faces are barely tested. No measured case had a halogen, a precursor or a large ligand, or was on Mo or a compound.", "In all 26 whole reactions that were checked against tabulated enthalpies (of metal halides, carbonyls and RuO₄), all four methods put the way from the gaseous precursor to the film too far uphill, by a mean 1.6 to 1.9 eV a molecule (47% to 57% of the mean size). Their spread doesn't show this error, and how it's shared among the steps is unknown.", "That check is of clean faces. Among spectators only two values were checked, water's binding among O on Ru and CO's barrier to burning among O on Rh (with 0.44 of a layer, against the measured 0.5), and the mean absolute error was 0.18 eV (20% of the mean size) in rev-vdW-DF2, 0.33 (37%) in r²SCAN+rVV10, 0.18 (21%) in optB88-vdW and 0.27 (30%) in RPBE. These are too few for a pass.", "A lower arrangement may exist. A fragment that is no step's reactant has seldom had such a start.", "Of 161 random states and tops on covered faces, a search twice as long from another seed found one lower by over 0.1 eV for 29 (18%), by 1.12 eV at most, and only a higher one for 25. It found one for 1 of the 2 that had none.", "In 14 random cases with no spin in the narrower cells, VASP's r²SCAN+rVV10 gave the saddles' heights over their two ends within 0.008 eV of this program's on average (1.0% of their mean size), and 0.04 eV at worst."], "search": "The learned potential PET-MAD relaxed 56 starts, and then 32 changes to the lowest. The starts brought the free molecule down onto the layer or into a hole in it, or took its poses from the clean face, so a lower form may lie behind a barrier. Some were set aside, as it broke up (8 starts). Another learned potential relaxed the lowest again. DFT relaxed 4 of the proposed structures.", "reaction": "AlH3(N(CH3)3)(g) → AlH3(N(CH3)3)*", "its_energy_eV": {"covered": {"rev-vdW-DF2": -2.65, "r²SCAN+rVV10": -3.08, "optB88-vdW": -2.61, "RPBE": -0.68, "range": "2.40 eV, 106% of their mean size (0.47 eV without RPBE)", "signs": "agree"}, "clean": {"rev-vdW-DF2": -3.54, "r²SCAN+rVV10": -3.95, "optB88-vdW": -3.43, "RPBE": -2.6}}, "rise_from_the_clean_face_eV": {"rev-vdW-DF2": 0.89, "r²SCAN+rVV10": 0.87, "optB88-vdW": 0.82, "RPBE": 1.92, "range": "1.10 eV, 98% of their mean size (0.07 eV without RPBE)", "signs": "agree"}, "entrance": "PET-MAD pressed the molecule through the layer onto the slab and lifted it off in several ways, and DFT relaxed only the highest point of the lowest one or two, with the height of its centre held and springs that keep its bonds from stretching far, which can raise it. A point whose layer then moved by over 0.8 Å is passed over, so the easiest way in may be lower. It lay 5.8 Å from the slab, and at -0.22 eV against the free molecule in rev-vdW-DF2. So no clear barrier over the gas was seen, but the potential may hide one further in.", "in_rev-vdW-DF2": {"bonded": "Al to 4 Mo; H to 1 Mo (×3)", "bonded_on_the_clean_face": "Al to 3 Mo; H to 1 Mo (×3)", "bonds_to_the_slab_Å": {"Al1–Mo(s)": [2.58, 2.6, 2.76, 3.23], "H15–Mo(s)": [1.86], "H16–Mo(s)": [1.84], "H17–Mo(s)": [1.86]}, "own_bonds_Å": {"Al1–N6": 2.09, "C2–N6": 1.48, "N6–C7": 1.49, "N6–C11": 1.49, "Al1–H15": 1.78, "Al1–H16": 1.8, "Al1–H17": 1.79}, "bader_charge_e": -0.06, "bader_charges_e": {"Al1": 1.8, "C2": 0.29, "N6": -1.13, "C7": 0.27, "C11": 0.28}, "work_function_eV": {"the_layer_alone": 3.5, "with_it": 2.83}, "wavenumbers_cm-1": "79 97 123 138 150 175 220 242 279 294 301 377 412 414 418 426 512 625 812 978 984 1035 1075 1079 1085 1091 1149 1216 1224 1228 1347 1388 1394 1396 1425 1431 1434 1436 1452 1457 1463 1470 2924 2927 2932 3037 3047 3051 3090 3093 3098", "to_the_nearest_spectators_Å": ["H5–H(l) 2.04", "H14–H(l) 2.08", "H8–H(l) 2.11"], "structure_Å": "Al1 0.00 0.00 1.93; C2 1.04 0.60 4.70; H3 0.88 1.65 4.44; H4 0.93 0.47 5.79; H5 2.05 0.30 4.40; N6 0.05 -0.26 4.00; C7 0.37 -1.68 4.30; H8 1.36 -1.93 3.91; H9 -0.38 -2.33 3.83; H10 0.36 -1.84 5.40; C11 -1.30 0.03 4.54; H12 -1.55 1.09 4.38; H13 -1.32 -0.19 5.63; H14 -2.04 -0.59 4.03; H15 -1.48 0.99 1.82; H16 -0.93 -1.53 1.76; H17 1.11 1.40 1.81; Mo(s) -0.58 -1.54 -0.05; Mo(s) -1.58 1.13 -0.03; Mo(s) 2.10 -1.40 -0.08; Mo(s) 1.27 1.13 -0.03; H(l) 3.12 1.03 2.83; H(l) -3.99 -1.30 4.03; H(l) 3.07 -1.35 2.81"}, "notes": ["Some of the clean face's values are from a cell of another width."], "doubts": ["Some of these results are doubtful; see the notes after them."], "notes_on_the_results": {"doubts": ["On PET-MAD 8 of 56 starts of AlH3(N(CH3)3)* broke up, so it may split where it reaches the slab, as most of those starts put it in a ready hole in the layer. Its state is only the lowest that stayed whole.", "In rev-vdW-DF2 1 of 3 starts of AlH3(N(CH3)3)* on the clean face didn't stay as they were. The lowest of those became AlH2(N(CH3)3)* + H*, 0.11 eV above the given state, which may be short-lived.", "On PET-MAD 71 of 112 starts of AlH3(N(CH3)3)* on the clean face broke up, so it may split as it lands. Its state is only the lowest that stayed whole."]}, "run_times": ["a search for a fragment's layers with the learned potential PET-MAD (226 atoms): 4,236 s on 16 vCPUs (AMD EPYC).", "anneals by molecular dynamics, and relaxations with a learned potential, and not DFT (170 atoms): 142 s on one shared H100.", "relaxations with a learned potential, and not DFT, 2 runs (170 to 187 atoms): 2 s each on one shared H100.", "rev-vdW-DF2 relaxation of a slab in our DFT code, 8 runs (170 to 187 atoms): 277 to 1,273 s each on 16 vCPUs (AMD EPYC, Intel Xeon).", "a run of our DFT code that needed more memory, 5 runs (170 to 187 atoms): 199 to 580 s each on 16 vCPUs (AMD EPYC, Intel Xeon).", "rev-vdW-DF2 single point on a slab in our DFT code, with a search for lower electronic states, 5 runs (170 to 187 atoms): 286 to 507 s each on 32 vCPUs (AMD EPYC, Intel Xeon).", "a search for a fragment's poses with the learned potential PET-MAD (117 atoms): 1,320 s on 16 vCPUs (AMD EPYC).", "a search for a fragment's poses among spectators with the learned potential PET-MAD (187 atoms): 2,172 s on 16 vCPUs (AMD EPYC).", "r²SCAN+rVV10 single point on a slab in our DFT code, with a search for lower electronic states, 4 runs (170 to 187 atoms): 345 to 611 s each on 16 vCPUs (AMD EPYC, Intel Xeon).", "optB88-vdW single point on a slab in our DFT code, with a search for lower electronic states, 4 runs (170 to 187 atoms): 108 to 175 s each on 16 vCPUs (AMD EPYC).", "RPBE single point on a slab in our DFT code, with a search for lower electronic states, 4 runs (170 to 187 atoms): 95 to 507 s each on 16 vCPUs (AMD EPYC, Intel Xeon).", "rev-vdW-DF2 single point on a slab in our DFT code, with a search for lower electronic states, 2 runs (170 atoms): 82 to 132 s each on 16 vCPUs (AMD EPYC, Intel Xeon).", "rev-vdW-DF2 force constants of an adsorbate by finite differences in our DFT code, 3 runs (187 atoms): 1,324 to 4,068 s each on 16 vCPUs (AMD EPYC, Intel Xeon).", "rev-vdW-DF2 relaxation with a molecule's height held in our DFT code, with the learned potential PET-MAD choosing the steps, 2 runs (187 atoms): 345 to 395 s each on 16 vCPUs (AMD EPYC)."]}